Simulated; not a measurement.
{"formula": "Na2CoS2", "space_group": "Ibam", "property": "orbital make-up of the electronic states", "method": {"name": "r²SCAN, with Löwdin's projections of the states", "program": "our DFT code", "known_error": "In our tests on 61 crystals, our DFT code and VASP agreed within 0.05 eV on a centre and 1 point on a share nine times in ten, but another choice of orbitals often changes a share by 10 to 60% of itself, and typically moves a centre by 0.1 eV, or by 0.3 for an early metal's d and 0.7 for a metal's p."}, "notes": ["Our DFT code projects the states on free atoms' orbitals, made orthogonal by Löwdin's method, and our own script averages over energy, so counts and shares are approximate.", "A shell's centre is the mean energy of the middle 80% of its filled states, over all its element's atoms, and its marks are the means around their 10% and 90% points. Its count includes its share of the bonds, so a formally empty shell has one too.", "Energies are from the valence-band top, and states are counted down to −12 eV, or −17 for S 3p. A shell may have gaps between its marks, so its centre is a mean and needn't be a level. Weight in a distant band can pull a mark far out, and the centre too.", "The shares of the highest filled and the lowest empty state are means over any states that are degenerate with them. Those within 0.3 eV can differ, since a flatter band nearby can outweigh that state.", "The rest of the states lies in shells that aren't named, such as most elements' outer s, or in no orbital, as between the atoms. Most metals' empty p shells aren't projected on, so their neighbours' counts and shares take in part of that weight.", "The remaining notes are on the crystal's structure and ground state.", "r²SCAN can choose the wrong magnetic order, or give one to a crystal that really has none."], "caution": "The crystal's structure or ground state is in some doubt; see the notes after the results.", "values": {"filled_shells": {"Co 3d": {"electrons_per_atom": 7.5, "centre_eV": -2.46, "lower_mark_eV": -4.4, "upper_mark_eV": -0.4}, "S 3p": {"electrons_per_atom": 5.1, "centre_eV": -2.92, "lower_mark_eV": -4.7, "upper_mark_eV": -0.9}}, "shares_within_0.3_eV_of_the_valence_band_top_percent": {"Co 3d": 65, "S 3p": 32, "the rest": 3}, "shares_within_0.3_eV_of_the_conduction_band_bottom_percent": {"Co 3d": 71, "S 3p": 19, "the rest": 10}, "shares_of_the_highest_filled_state_percent": {"Co 3d": 58, "S 3p": 40, "the rest": 1}, "shares_of_the_lowest_empty_state_percent": {"Co 3d": 74, "S 3p": 12, "the rest": 14}}, "structure": {"cell": {"a": 6.284, "b": 11.207, "c": 5.743}, "sites": [["Na", "8j", 0.1557, 0.3563, 0], ["Co", "4a", 0, 0, 0.25], ["S", "8j", 0.2079, 0.1096, 0]], "relaxed_in": "r²SCAN", "starting_structure": "a calculated one from the Materials Project"}, "ground_state": {"method": "r²SCAN", "program": "our DFT code", "energy_above_hull_meV_per_atom": 1, "magnetic_order": "antiferromagnetic"}, "notes_on_the_results": {"notes": ["The remaining notes are on the crystal's structure and ground state.", "Without a U, the gap in r²SCAN of a compound with moments on an open d shell can be several times too narrow."]}, "run_times": {"this_property": ["Our DFT code, r²SCAN single point with density of states (10 atoms, 5×5×5 k-mesh, 11×11×11 k-mesh for the density of states, spin-polarised): 78 s on 16 vCPUs (AMD EPYC)."]}}